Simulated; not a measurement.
{"formula": "YOF", "space_group": "R-3m", "property": "a dopant's or impurity's charge states, levels and formation energy", "of": {"defect": "Zr on Y's site"}, "series": ["Guests on Y's site in YOF (R-3m)", "Zr on Y's site in different crystals"], "results": {"r²SCAN": {"method": {"name": "r²SCAN supercell at one k-point, searched from several starting structures in PBEsol, corrected for its size, and set against HSE06's band edges, with the energies of the states that are stable or nearly so from a larger supercell of 132 atoms", "program": "VASP 6.6.1 for the supercells and the alignment of the band edges, and our DFT code for the host's permittivities, gap in HSE06 and competing phases, with our own scripts for the search, the relaxations and the size correction", "known_error": "As it's run here, against 33 measured levels of 4d and 5d metals on a site (21 in Si or Ge), this method was 0.18 eV off on average, or 14% of the gap (35% at worst), and mostly too high, where guessing mid-gap is 26% off. Any that it didn't find in the gap (5) count as at its edge. That passed our mark. As it's run here, 16 levels of single donors were 0.12 eV from measured ones on average, or 39% of their mean depth. It gave no value for 4 more, which may be the harder ones. The tests of the method as it's run here weren't blind: the calculation, and our rules for which values count, were refined after results on those cases had been seen, though nothing was fitted to them. With earlier builds and no larger supercell, a blind test missed our pass mark on 20 donors, whose depths were 0.15 eV from measured ones on average (75% of the mean depth). Formation energies were checked only for 8 interstitial 3d metals in Si, and were 0.43 eV (16%) from measured ones on average, and mostly too low.", "formation_energies": "They are VASP's, all shifted by under 0.01 eV, which is our DFT code's difference from it on single points at a charge of +1, each with its own elements. That is because VASP's PAW files here are lighter."}, "values": {"host_band_gap_in_HSE06_eV": 6.64, "stable_charges": [1, 0, -1, -2, -3], "transition_levels": [{"charges": "+1/0", "above_valence_band_eV": 5.52, "below_conduction_band_eV": 1.12}, {"charges": "0/-1", "above_valence_band_eV": 5.92, "below_conduction_band_eV": 0.72}, {"charges": "-1/-2", "above_valence_band_eV": 6.31, "below_conduction_band_eV": 0.33}, {"charges": "-2/-3", "above_valence_band_eV": 6.44, "below_conduction_band_eV": 0.2}], "formation_energy_with_fermi_level_at_valence_band_top_eV": {"+1": -4.14, "0": 1.38, "-1": 7.29, "-2": 13.6, "-3": 20.05, "-4": 26.83, "-5": 33.59}, "formation_energy_with_fermi_level_in_mid_gap_eV": -0.82, "growth_for_these_energies": {"favours_the_defect": "most", "chemical_potentials_from_elements_at_0_K_eV": {"Zr": -0.39, "Y": -1.76}, "in_equilibrium_with": ["solid ZrO (structure by analogy)", "solid Y₂Zr₄O₁₁ from our own calculations", "solid Y₃O₂F₅ (structure by analogy)"]}, "unpaired_electrons": {"+1": 0, "0": 1, "-1": null, "-2": 1, "-3": null}, "capture_of_a_carrier": {"charge_before": 0, "captures": "hole", "zero_phonon_line_eV": 5.52, "relaxation_energy_eV": 1.23, "mean_phonon_energy_meV": 63, "huang_rhys_factor": 19.5, "classical_barrier_to_nonradiative_capture_eV": 3.73, "emission_peak_if_radiative_eV": 4.29, "emission_width_at_300_K_eV": 0.72}}, "bader_charges": {"method": "Bader's partition of r²SCAN's density in our DFT code, on VASP's structures and spins, in units of e. They are usually much smaller than formal charges.", "doubt": "For this defect, or for many in silicon, our DFT code warned of the partition, or left some electrons in basins without a nucleus. So all these charges may be far off.", "by_the_cell's_charge": {"+1": {"guest": 2.69, "atom_that_it_replaces": 2.29, "nearest_neighbours": [{"element": "O", "count": 4, "mean_charge": -1.39, "in_the_perfect_crystal": -1.44}, {"element": "F", "count": 4, "mean_charge": -0.84, "in_the_perfect_crystal": -0.85}]}, "0": {"guest": 2.29, "atom_that_it_replaces": 2.29, "nearest_neighbours": [{"element": "O", "count": 4, "mean_charge": -1.43, "in_the_perfect_crystal": -1.44}, {"element": "F", "count": 2, "mean_charge": -0.85, "in_the_perfect_crystal": -0.85}]}, "−1": {"guest": 1.98, "atom_that_it_replaces": 2.29, "nearest_neighbours": [{"element": "O", "count": 4, "mean_charge": -1.43, "in_the_perfect_crystal": -1.44}, {"element": "F", "count": 2, "mean_charge": -0.85, "in_the_perfect_crystal": -0.85}]}, "−2": {"guest": 1.61, "atom_that_it_replaces": 2.29, "nearest_neighbours": [{"element": "O", "count": 4, "mean_charge": -1.46, "in_the_perfect_crystal": -1.44}, {"element": "F", "count": 2, "mean_charge": -0.86, "in_the_perfect_crystal": -0.85}]}, "−3": {"guest": 1.92, "atom_that_it_replaces": 2.29, "nearest_neighbours": [{"element": "O", "count": 4, "mean_charge": -1.44, "in_the_perfect_crystal": -1.44}, {"element": "F", "count": 2, "mean_charge": -0.86, "in_the_perfect_crystal": -0.85}]}}}, "second_code": {"method": "Our DFT code repeated the stable states in r²SCAN as single points on VASP's structures and spins, with its own PAW files and its own energies of the elements. It then searched each for a lower electronic state, with the spin free and the atoms held. The structures, the band edges, any change in a larger supercell and any hydrogen-like estimate are taken from the first calculation, so those aren't checked.", "levels_above_valence_band": {"(+1/0)": {"VASP_eV": 5.52, "dft_eV": 5.52, "difference_as_percent_of_the_gap": 0.0}, "(0/−1)": {"VASP_eV": 5.92, "dft_eV": 5.9, "difference_as_percent_of_the_gap": -0.3}, "(−1/−2)": {"VASP_eV": 6.31, "dft_eV": 6.29, "difference_as_percent_of_the_gap": -0.3}, "(−2/−3)": {"VASP_eV": 6.44, "dft_eV": 6.41, "difference_as_percent_of_the_gap": -0.5}}, "formation_energy_from_the_elements_in_mid_gap": {"VASP_eV": 0.55, "dft_eV": 0.55, "difference_as_percent": 0.2}, "search_by_charge": {"+1": "It found no state more than 0.05 eV lower.", "0": "It found no state more than 0.05 eV lower.", "−1": "It found no state more than 0.05 eV lower.", "−2": "It found no state more than 0.05 eV lower.", "−3": "It found no state more than 0.05 eV lower."}}, "g0w0": {"method": "Our DFT code ran G₀W₀ from r²SCAN, without spin–orbit coupling, on the host's own cell, with a k-mesh of 8×8×4, and on the defect's closed shells, with the supercell's 66 sites and one k-point. A closed shell's quasiparticle gives the level with the atoms held, and our own code corrects that for the cell's size, taking its charge as a point. VASP's energy of the relaxation that follows is added where an electron leaves, and subtracted where one arrives. A level that takes several electrons at once is the mean of its steps. These levels weren't converged in the cell's size or checked against measurements, and a d or f level can depend strongly on the functional from which G₀W₀ starts.", "host's_gap_eV": 7.62, "levels": {"(+1/0)": {"r²SCAN's_level_as_percent_of_HSE06's_gap": 83, "G₀W₀'s_level_above_its_valence_band_eV": 6.25, "as_percent_of_its_gap": 82, "steps": [{"from_charge": 1, "to_charge": 0, "G₀W₀'s_level_with_the_atoms_held_eV": 7.07, "r²SCAN's_relaxation_energy_eV": 0.81}]}, "(0/−1)": {"r²SCAN's_level_as_percent_of_HSE06's_gap": 89, "G₀W₀'s_level_above_its_valence_band_eV": 6.47, "as_percent_of_its_gap": 85, "steps": [{"from_charge": -1, "to_charge": 0, "G₀W₀'s_level_with_the_atoms_held_eV": 5.32, "r²SCAN's_relaxation_energy_eV": 1.1, "change_in_a_larger_supercell_eV": 0.05}]}, "(−1/−2)": {"r²SCAN's_level_as_percent_of_HSE06's_gap": 95, "G₀W₀'s_level_above_its_valence_band_eV": 7.0, "as_percent_of_its_gap": 92, "steps": [{"from_charge": -1, "to_charge": -2, "G₀W₀'s_level_with_the_atoms_held_eV": 7.68, "r²SCAN's_relaxation_energy_eV": 0.73, "change_in_a_larger_supercell_eV": 0.04}]}}}}, "HSE06": {"method": {"name": "HSE06 supercell at one k-point, with the atoms relaxed from where r²SCAN left them after a search in PBEsol, and also from where the other hybrid did, and corrected for its size, with r²SCAN's changes of energy in a larger supercell of 132 atoms", "program": "Our DFT code, after the semilocal runs in VASP 6.6.1, with our own scripts for the search, the relaxations and the size correction", "known_error": "As it's run here, against 33 measured levels of 4d and 5d metals on a site (21 in Si or Ge), this method was 0.12 eV off on average, or 10% of the gap (32% at worst), and mostly too high, where guessing mid-gap is 26% off. Any that it didn't find in the gap (6) count as at its edge. That passed our mark. As it's run here, 19 levels of single donors were 0.10 eV from measured ones on average, or 32% of their mean depth. It gave no value for 1 more, which may be the harder ones. The tests of the method as it's run here weren't blind: the calculation, and our rules for which values count, were refined after results on those cases had been seen, though nothing was fitted to them. With an earlier build of VASP, no larger supercell and the atoms held, a blind test missed our pass mark on 20 donors, whose depths were 0.13 eV from measured ones on average (59% of the mean depth)."}, "values": {"host_band_gap_eV": 6.64, "stable_charges": [1, 0, -1, -2, -3], "transition_levels": [{"charges": "+1/0", "above_valence_band_eV": 5.57, "below_conduction_band_eV": 1.07}, {"charges": "0/-1", "above_valence_band_eV": 5.99, "below_conduction_band_eV": 0.65}, {"charges": "-1/-2", "above_valence_band_eV": 6.38, "below_conduction_band_eV": 0.26}, {"charges": "-2/-3", "above_valence_band_eV": 6.49, "below_conduction_band_eV": 0.15}], "capture_of_a_carrier": {"charge_before": 0, "captures": "hole", "zero_phonon_line_eV": 5.57, "relaxation_energy_eV": 1.28, "mean_phonon_energy_meV": 65, "huang_rhys_factor": 19.5, "classical_barrier_to_nonradiative_capture_eV": 3.61, "emission_peak_if_radiative_eV": 4.29, "emission_width_at_300_K_eV": 0.74}}}, "DD-RSH-CAM": {"method": {"name": "DD-RSH-CAM supercell at one k-point, with the atoms relaxed from where r²SCAN left them after a search in PBEsol, and also from where the other hybrid did, and corrected for its size, with r²SCAN's changes of energy in a larger supercell of 132 atoms", "program": "Our DFT code, after the semilocal runs in VASP 6.6.1, with our own scripts for the search, the relaxations and the size correction", "known_error": "As it's run here, against 31 measured levels of 4d and 5d metals on a site (21 in Si or Ge), this method was 0.17 eV off on average, or 13% of the gap (32% at worst), and mostly too high, where guessing mid-gap is 25% off. Any that it didn't find in the gap (6) count as at its edge. That passed our mark. It gave no value for 2 more. As it's run here, 20 levels of single donors were 0.15 eV from measured ones on average, or 50% of their mean depth, and mostly too deep. The tests of the method as it's run here weren't blind: the calculation, and our rules for which values count, were refined after results on those cases had been seen, though nothing was fitted to them. With an earlier build of VASP, no larger supercell and the atoms held, a blind test missed our pass mark on 17 donors, whose depths were 0.19 eV from measured ones on average (79% of the mean depth)."}, "values": {"host_band_gap_eV": 8.52, "stable_charges": [1, 0, -1, -2, -3, -5], "further_charges_may_be_stable": true, "transition_levels": [{"charges": "+1/0", "above_valence_band_eV": 6.77, "below_conduction_band_eV": 1.76}, {"charges": "0/-1", "above_valence_band_eV": 7.32, "below_conduction_band_eV": 1.2}, {"charges": "-1/-2", "above_valence_band_eV": 7.67, "below_conduction_band_eV": 0.86}, {"charges": "-2/-3", "above_valence_band_eV": 7.88, "below_conduction_band_eV": 0.64}, {"charges": "-3/-5", "above_valence_band_eV": 8.09, "below_conduction_band_eV": 0.44}], "capture_of_a_carrier": {"charge_before": 0, "captures": "hole", "zero_phonon_line_eV": 6.77, "relaxation_energy_eV": 1.54, "mean_phonon_energy_meV": 67, "huang_rhys_factor": 23.0, "classical_barrier_to_nonradiative_capture_eV": 4.44, "emission_peak_if_radiative_eV": 5.23, "emission_width_at_300_K_eV": 0.81}}}}, "agreement": "The functionals r²SCAN, HSE06 and DD-RSH-CAM agree that this defect can turn positive (a donor level) or negative (an acceptor level), but not on its charges: in r²SCAN and HSE06 it is stable at a charge of +1, 0, −1, −2 and −3; in DD-RSH-CAM at +1, 0, −1, −2, −3 and −5. A level counts here however deep it is, and needn't dope the crystal. Further charges may be stable in DD-RSH-CAM. Of the levels that can be compared, (−1/−2) differs most: r²SCAN, HSE06 and DD-RSH-CAM put it 95%, 96% and 90% of the way up their gaps, and differ by 6% of the gap. These results aren't independent: the hybrids start from r²SCAN's structures and spins, or from each other's, and try no other charge, and r²SCAN takes HSE06's band edges. At a charge of −1 their spins differ, with a net moment of 0 μB in r²SCAN, 0 μB in HSE06 and 2 μB in DD-RSH-CAM.", "formation_energy_from_the_elements_in_mid_gap": {"about": "The guest comes from its element at 0 K, and any atom that it replaces returns to its own, so no compound limits their chemical potentials. The Fermi level is in the middle of HSE06's gap, and each method has its own lowest charge there. The elements have r²SCAN's structures and magnetic orders in each method, but for weak moments and moves worth under 0.05 eV, and any change that r²SCAN found in a larger supercell is added in each. Unless it's noted otherwise, the r²SCAN and rev-vdW-DF2 values are VASP's, shifted by our DFT code's difference from it on single points in r²SCAN. The HSE06 value comes from the same code and supercells as its levels, with no dispersion forces. The rev-vdW-DF2 value comes from single points in VASP on r²SCAN's structures and spins, at each charge within 0.5 eV of the lowest in r²SCAN. HSE06's and rev-vdW-DF2's formation energies haven't been checked against measurements. HSE06's value rests on elemental Y and Zr, and a hybrid is poorly suited to a metal with partly filled d bands.", "r²SCAN": {"program": "VASP, shifted towards our DFT code", "charge": 1, "energy_eV": 0.55}, "HSE06": {"program": "our DFT code", "charge": 1, "energy_eV": 0.53, "by_charge_with_fermi_level_at_valence_band_top_eV": {"+1": -2.79, "0": 2.78, "−1": 8.77, "−2": 15.14, "−3": 21.63}}, "rev-vdW-DF2": {"program": "VASP, shifted towards our DFT code", "charge": 1, "energy_eV": 0.72}, "agreement": {"on_the_sign": "they agree", "spread_eV": 0.19, "spread_as_percent_of_the_mean_size": 32}}, "explaining_quantities": {"about": "These are for the first supercell, and the charges that came out stable, except those whose energy is only an estimate. Each functional relaxes from the last one's structure, and stops once it's predicted to gain under 8 meV more (16 in r²SCAN, after its first step), so distances may be a few hundredths of an Å off its own minimum, or still the last one's. One k-point can split bonds that should be equal, by as much as 6% for a soft centre in a narrow gap, and so a splitting of that size doesn't show a real distortion. A guest's move off its site may be false too. Orbitals are Kohn–Sham ones at the supercell's one k-point, which misses the band edges, and count from that functional's own valence-band top with no correction for the cell's charge, so they aren't transition levels. The nearest atoms needn't all be bonded.", "host_band_edges_on_r²SCAN's_structure_with_the_mean_potentials_aligned": {"r²SCAN": {"valence_band_top_eV": 0.0, "conduction_band_bottom_eV": 5.5}, "HSE06": {"valence_band_top_eV": -0.74, "conduction_band_bottom_eV": 5.89}}, "host_static_permittivity_in_r²SCAN_principal_values": [11.8, 12.6, 12.6], "r²SCAN": {"moments_and_shares": "within VASP's atomic spheres", "nearest_atoms_of_the_replaced_atom_Å": {"O": [2.26, 2.26, 2.26, 2.27], "F": [2.42, 2.43, 2.43, 2.43]}, "by_charge": {"+1": {"no_atom_moved_in_this_functional": true, "nearest_atoms_Å": {"O": [2.07, 2.07, 2.07, 2.11], "F": [2.42, 2.47, 2.47, 2.48]}, "guest_off_its_site_Å": 0.12, "largest_move_of_a_host_atom_Å": 0.17, "the_cell's_moment_μB": 0, "highest_filled_orbital": {"eV": -0.07, "percent_on_the_guest": 0}, "lowest_empty_orbital": {"eV": 5.19, "percent_on_the_guest": 64}}, "0": {"nearest_atoms_Å": {"O": [2.12, 2.12, 2.17, 2.21], "F": [2.36, 2.45, 2.6, 2.6]}, "guest_off_its_site_Å": 0.18, "largest_move_of_a_host_atom_Å": 0.15, "the_cell's_moment_μB": 1, "moment_on_the_guest_μB": 0.49, "highest_filled_orbital": {"eV": 4.47, "percent_on_the_guest": 61}, "lowest_empty_orbital": {"eV": 5.38, "percent_on_the_guest": 62}}, "-1": {"is_settled": false, "nearest_atoms_Å": {"O": [2.09, 2.09, 2.14, 2.3], "F": [2.31, 2.54, 2.73, 2.73]}, "guest_off_its_site_Å": 0.31, "largest_move_of_a_host_atom_Å": 0.16, "the_cell's_moment_μB": 0, "highest_filled_orbital": {"eV": 4.35, "percent_on_the_guest": 34}, "lowest_empty_orbital": {"eV": 5.51, "percent_on_the_guest": 56}}, "-2": {"nearest_atoms_Å": {"O": [2.17, 2.2, 2.25, 2.27], "F": [2.4, 2.53, 2.67, 2.86]}, "guest_off_its_site_Å": 0.33, "largest_move_of_a_host_atom_Å": 0.26, "the_cell's_moment_μB": 1, "moment_on_the_guest_μB": 0.57, "highest_filled_orbital": {"eV": 4.59, "percent_on_the_guest": 55}, "lowest_empty_orbital": {"eV": 5.51, "percent_on_the_guest": 14}}, "-3": {"is_settled": false, "nearest_atoms_Å": {"O": [2.09, 2.09, 2.15, 2.28], "F": [2.33, 2.42, 2.68, 2.87]}, "guest_off_its_site_Å": 0.32, "largest_move_of_a_host_atom_Å": 0.23, "the_cell's_moment_μB": 0, "highest_filled_orbital": {"eV": 4.45, "percent_on_the_guest": 6}, "lowest_empty_orbital": {"eV": 5.36, "percent_on_the_guest": 64}}}}, "HSE06": {"moments_and_shares": "Hirshfeld's and Voronoi's, in our DFT code", "nearest_atoms_of_the_replaced_atom_Å": {"O": [2.26, 2.26, 2.26, 2.26], "F": [2.43, 2.43, 2.43, 2.43]}, "by_charge": {"+1": {"nearest_atoms_Å": {"O": [2.06, 2.06, 2.06, 2.08], "F": [2.43, 2.47, 2.48, 2.48]}, "guest_off_its_site_Å": 0.12, "largest_move_of_a_host_atom_Å": 0.18, "the_cell's_moment_μB": 0, "highest_filled_orbital": {"eV": -0.06, "percent_on_the_guest": 0}, "lowest_empty_orbital": {"eV": 6.46, "percent_on_the_guest": 35}}, "0": {"nearest_atoms_Å": {"O": [2.13, 2.13, 2.17, 2.22], "F": [2.37, 2.46, 2.59, 2.59]}, "guest_off_its_site_Å": 0.16, "largest_move_of_a_host_atom_Å": 0.13, "the_cell's_moment_μB": 1, "moment_on_the_guest_μB": 0.62, "highest_filled_orbital": {"eV": 4.94, "percent_on_the_guest": 54}, "lowest_empty_orbital": {"eV": 6.59, "percent_on_the_guest": 7}}, "-1": {"nearest_atoms_Å": {"O": [2.08, 2.09, 2.13, 2.31], "F": [2.31, 2.56, 2.74, 2.74]}, "guest_off_its_site_Å": 0.32, "largest_move_of_a_host_atom_Å": 0.15, "the_cell's_moment_μB": 0, "highest_filled_orbital": {"eV": 4.86, "percent_on_the_guest": 28}, "lowest_empty_orbital": {"eV": 6.69, "percent_on_the_guest": 25}}, "-2": {"nearest_atoms_Å": {"O": [2.19, 2.21, 2.26, 2.3], "F": [2.4, 2.56, 2.7, 2.87]}, "guest_off_its_site_Å": 0.33, "largest_move_of_a_host_atom_Å": 0.28, "the_cell's_moment_μB": 1, "moment_on_the_guest_μB": 0.69, "highest_filled_orbital": {"eV": 4.99, "percent_on_the_guest": 21}, "lowest_empty_orbital": {"eV": 6.7, "percent_on_the_guest": 8}}, "-3": {"nearest_atoms_Å": {"O": [2.08, 2.09, 2.14, 2.29], "F": [2.33, 2.43, 2.7, 2.87]}, "guest_off_its_site_Å": 0.32, "largest_move_of_a_host_atom_Å": 0.23, "the_cell's_moment_μB": 0, "highest_filled_orbital": {"eV": 5.02, "percent_on_the_guest": 4}, "lowest_empty_orbital": {"eV": 6.6, "percent_on_the_guest": 41}}}}, "DD-RSH-CAM": {"moments_and_shares": "Hirshfeld's and Voronoi's, in our DFT code", "nearest_atoms_of_the_replaced_atom_Å": {"O": [2.26, 2.26, 2.26, 2.26], "F": [2.43, 2.43, 2.43, 2.43]}, "by_charge": {"+1": {"nearest_atoms_Å": {"O": [2.05, 2.05, 2.05, 2.07], "F": [2.43, 2.47, 2.48, 2.48]}, "guest_off_its_site_Å": 0.13, "largest_move_of_a_host_atom_Å": 0.19, "the_cell's_moment_μB": 0, "highest_filled_orbital": {"eV": -0.07, "percent_on_the_guest": 0}, "lowest_empty_orbital": {"eV": 8.43, "percent_on_the_guest": 21}}, "0": {"nearest_atoms_Å": {"O": [2.16, 2.16, 2.21, 2.24], "F": [2.38, 2.43, 2.57, 2.57]}, "guest_off_its_site_Å": 0.1, "largest_move_of_a_host_atom_Å": 0.09, "the_cell's_moment_μB": 1, "moment_on_the_guest_μB": 0.74, "highest_filled_orbital": {"eV": 5.17, "percent_on_the_guest": 66}, "lowest_empty_orbital": {"eV": 8.53, "percent_on_the_guest": 21}}, "-1": {"nearest_atoms_Å": {"O": [2.32, 2.33, 2.33, 2.34], "F": [2.47, 2.48, 2.49, 2.5]}, "guest_off_its_site_Å": 0.05, "largest_move_of_a_host_atom_Å": 0.13, "the_cell's_moment_μB": 2, "moment_on_the_guest_μB": 1.37, "highest_filled_orbital": {"eV": 5.64, "percent_on_the_guest": 62}, "lowest_empty_orbital": {"eV": 8.58, "percent_on_the_guest": 3}}, "-2": {"nearest_atoms_Å": {"O": [2.21, 2.22, 2.27, 2.32], "F": [2.39, 2.59, 2.72, 2.88]}, "guest_off_its_site_Å": 0.32, "largest_move_of_a_host_atom_Å": 0.27, "the_cell's_moment_μB": 1, "moment_on_the_guest_μB": 0.82, "highest_filled_orbital": {"eV": 5.69, "percent_on_the_guest": 19}, "lowest_empty_orbital": {"eV": 8.61, "percent_on_the_guest": 5}}, "-3": {"nearest_atoms_Å": {"O": [2.07, 2.08, 2.13, 2.31], "F": [2.31, 2.44, 2.75, 2.91]}, "guest_off_its_site_Å": 0.35, "largest_move_of_a_host_atom_Å": 0.24, "the_cell's_moment_μB": 0, "highest_filled_orbital": {"eV": 5.73, "percent_on_the_guest": 4}, "lowest_empty_orbital": {"eV": 8.61, "percent_on_the_guest": 30}}, "-5": {"nearest_atoms_Å": {"O": [2.17, 2.26, 2.26, 2.29], "F": [2.55, 2.56, 2.67], "Y": [2.91]}, "guest_off_its_site_Å": 0.42, "largest_move_of_a_host_atom_Å": 0.4, "the_cell's_moment_μB": 0, "moment_on_the_guest_μB": 0.48, "highest_filled_orbital": {"eV": 5.9, "percent_on_the_guest": 15}, "lowest_empty_orbital": {"eV": 8.38, "percent_on_the_guest": 19}}}}}, "structure": {"host": {"relaxed_in": "r²SCAN", "relaxed_by": "our DFT code", "cell": {"a": 3.796, "c": 18.899}, "sites": [["Y", "6c", 0, 0, 0.2415], ["O", "6c", 0, 0, 0.1213], ["F", "6c", 0, 0, 0.3695]], "starting_structure": "a measured one from the Crystallography Open Database"}, "defect_in_r²SCAN": {"supercell_vectors_Å": [[7.592, -6.575, 0.0], [-7.592, -2.192, 6.3], [-1.898, -7.671, -6.3]], "the_16_nearest_atoms_from_the_guest_by_charge_Å": {"+1": [["O", 1.76, 1.01, -0.41], ["O", -1.76, 1.02, -0.4], ["O", 0.01, -2.03, -0.4], ["O", 0.0, 0.0, -2.11], ["F", 0.0, 0.0, 2.42], ["F", -1.89, -1.1, 1.16], ["F", 0.0, 2.19, 1.15], ["F", 1.89, -1.09, 1.16], ["Y", 0.0, -2.2, -2.73], ["Y", 1.91, 1.1, -2.74], ["Y", -1.92, 1.1, -2.74], ["Y", -1.87, 3.3, 0.14], ["Y", -3.8, -0.02, 0.14], ["Y", 1.88, 3.3, 0.13], ["Y", 1.92, -3.28, 0.14], ["Y", 3.8, -0.02, 0.14]], "0": [["O", -1.89, 0.88, -0.38], ["O", 1.89, 0.87, -0.38], ["O", 0.0, -0.17, -2.16], ["O", 0.0, -2.17, -0.43], ["F", 0.0, 2.05, 1.17], ["F", 0.0, -0.12, 2.45], ["F", -1.94, -1.25, 1.19], ["F", 1.95, -1.24, 1.2], ["Y", 1.89, 0.97, -2.7], ["Y", -1.89, 0.97, -2.7], ["Y", 0.0, -2.33, -2.71], ["Y", -1.88, 3.13, 0.12], ["Y", 1.88, 3.14, 0.12], ["Y", -3.82, -0.15, 0.15], ["Y", 3.82, -0.16, 0.14], ["Y", -1.89, -3.38, 0.14]], "-1, not settled": [["O", -1.94, 0.73, -0.27], ["O", 1.94, 0.74, -0.27], ["O", -0.01, -0.34, -2.11], ["O", 0.0, -2.27, -0.34], ["F", 0.0, 1.92, 1.28], ["F", 0.0, -0.23, 2.53], ["F", 1.97, -1.36, 1.3], ["F", -1.97, -1.37, 1.29], ["Y", 1.83, 0.91, -2.58], ["Y", -1.84, 0.9, -2.58], ["Y", -1.83, 3.0, 0.16], ["Y", 1.83, 3.0, 0.16], ["Y", -0.01, -2.46, -2.64], ["Y", 3.84, -0.27, 0.22], ["Y", -3.85, -0.26, 0.23], ["Y", -1.88, -3.47, 0.22]], "-2": [["O", -1.93, 0.98, -0.11], ["O", 2.03, 0.82, -0.24], ["O", 0.22, -0.25, -2.22], ["O", 0.17, -2.25, -0.29], ["F", 0.12, 1.99, 1.34], ["F", -1.77, -1.24, 1.31], ["F", 0.13, -0.16, 2.66], ["F", 2.13, -1.31, 1.39], ["Y", -1.67, 0.95, -2.44], ["Y", 1.98, 0.99, -2.53], ["Y", 0.12, -2.37, -2.58], ["Y", -1.72, 3.13, 0.22], ["Y", 1.94, 3.05, 0.22], ["Y", -3.71, -0.17, 0.28], ["Y", -1.74, -3.37, 0.26], ["Y", 3.92, -0.18, 0.27]], "-3, not settled": [["O", -1.58, 1.34, -0.24], ["O", 0.32, -2.05, -0.28], ["O", 0.31, 0.18, -2.12], ["O", 1.93, 1.16, -0.33], ["F", -1.68, -0.95, 1.3], ["F", 0.17, 0.17, 2.41], ["F", 2.11, -1.01, 1.31], ["F", 0.21, 2.52, 1.35], ["Y", -1.69, 1.14, -2.56], ["Y", 0.1, -2.03, -2.6], ["Y", -1.71, -3.04, 0.16], ["Y", -3.53, 0.1, 0.17], ["Y", 2.15, 1.25, -2.66], ["Y", 2.15, -3.2, 0.23], ["Y", -1.66, 3.51, 0.25], ["Y", 3.89, 0.12, 0.23]]}}}, "notes": {"on all the methods": ["Charges from +1 to −5 were calculated, in a supercell of 66 atoms whose images lie 10.0 Å apart. There, at one mean-value k-point, away from Γ, VASP relaxed 115 defect structures with PBEsol, and then, with r²SCAN, the best at each charge that the defect held. A relaxation stops, often at its first step in the second functional, once it is predicted to gain under 4 meV more in the first or 8 meV in the second (16 after its first step), and that gain is counted. One that runs out of steps may have up to 50 meV left. The size correction (after Kumagai and Oba) uses a static permittivity of 11.8 to 12.6 by axis. Of the structures in PBEsol, 68 began from random distortions, at charges of +1, 0, −1, −2, −3, −4 and −5, and one of these came to no usable end. Where PBEsol left other forms near the best there, the lowest few were relaxed in r²SCAN too. That stage, with its finds carried to nearby charges, lowered the first supercell's own state by 0.23 eV at −3 and 0.42 eV at −4. Since the first supercell's size can decide between close structures, six more of them, at charges of −2, −3, −4 and −5, were relaxed in r²SCAN in a larger one too. No clearly lower state came of that.", "Only the nearest neighbours are listed, so longer bonds may be left out.", "Every value leaves out spin–orbit coupling, which in r²SCAN hardly changes the host's gap.", "The host was relaxed with its symmetry kept. On a coarser k-mesh that both codes took, VASP's gap with the supercell's PAW files differs from our DFT code's in HSE06 by −0.002 eV (+0.0%), and in DD-RSH-CAM by +0.013 eV (+0.2%).", "DD-RSH-CAM's share of exact exchange comes from the electronic permittivity in r²SCAN, and wasn't made self-consistent. Fitted to the screening in the random-phase approximation on r²SCAN's bands, its inverse range is 1.47 Å⁻¹.", "The search can still miss a lower structure. In 91 settled defects of a random sample, twelve further random starting structures at each charge that they held lowered the least energy at some Fermi level by over 0.1 eV in 11, in r²SCAN's first supercell. The median of those falls was 0.4 eV (17% of the gap), and the largest 1.9 eV. Counting unstable charges too, 27 of 424 states fell by over 0.1 eV. This record's values include no such further random structures.", "At a charge of −3 and −4, the stage with random starts replaced the search's earlier state, for a gain of under 0.5 eV. That earlier state may not have gone on to any larger supercell or hybrid, where it could be the lower. ", "To scale any error here, 0.1 eV is 1.5% of this crystal's gap in HSE06. The tests and other runs of ours that the methods' notes cite mostly used earlier builds of the programs."], "on r²SCAN": ["Aligned by the mean electrostatic potential, HSE06's valence-band top lies 0.74 eV below r²SCAN's, and its conduction-band bottom 0.39 eV above r²SCAN's, whose gap is 5.50 eV with the supercell's settings. Unless it is said below, a deep level stays put while those edges move, so its depth changes by that edge's shift.", "With r²SCAN, VASP also relaxed the states that are stable or nearly so in a larger supercell, of 132 atoms whose images lie 12.8 Å apart, and corrected them likewise. That changed their energies by 0.00 eV at +1, 0.00 eV at 0, +0.05 eV at −1, +0.09 eV at −2, +0.31 eV at −3, +0.48 eV at −4 and +0.37 eV at −5. The results include those changes, while the structures and the relaxation that follows a capture are the first cell's. Any other charge takes the change of the nearest one that was repeated. Counting from the valence-band top, the first cell alone gave (+1/0) at 5.52 eV; (0/−1) at 5.86 eV; (−1/−3) at 6.25 eV; (−3/−4) at 6.61 eV. A still larger cell might move (−2/−3) by up to as much again, either way.", "At a charge of +1, it has 4 O at 2.07 to 2.11 Å and 4 F at 2.42 to 2.48 Å, where Y had 4 O at 2.26 Å and 4 F at 2.43 Å. At a charge of 0, with one unpaired electron and 67% of the atoms' spin on one Zr, it has 4 O at 2.12 to 2.21 Å and 4 F at 2.36 to 2.60 Å, where Y had 4 O at 2.26 Å and 4 F at 2.43 Å. At a charge of −1, it has 4 O at 2.09 to 2.30 Å and 2 F at 2.31 to 2.54 Å, where Y had 4 O at 2.26 Å and 4 F at 2.43 Å (of which 2 F are now 2.73 Å away), and lies 0.3 Å off the site. At a charge of −2, with one unpaired electron and 65% of the atoms' spin on one Zr, it has 4 O at 2.17 to 2.27 Å and 2 F at 2.40 to 2.53 Å, where Y had 4 O at 2.26 Å and 4 F at 2.43 Å (of which 2 F are now 2.67 to 2.86 Å away), and lies 0.3 Å off the site. At a charge of −3, it has 4 O at 2.09 to 2.28 Å and 2 F at 2.33 to 2.42 Å, where Y had 4 O at 2.26 Å and 4 F at 2.43 Å (of which 2 F are now 2.68 to 2.87 Å away), and lies 0.3 Å off the site.", "At a charge of 0 the defect can capture a hole from the valence-band top, which frees 5.52 eV. The atoms then move, by 2.0 amu^½ Å in mass-weighted distance, and give 1.23 eV to phonons, so the emission peaks at 4.29 eV. Of that relaxation, 0.46 eV is the correction for the cell's size, mostly for the ions' polarisation beyond it. The motion and its forces are only those within the cell. By the forces that set off that motion, the phonons' mean energy is 63 meV, and so the Huang–Rhys factor is 19. That makes the band 0.66 eV wide at half its height in the cold, and 0.72 eV at 300 K. The two states' parabolas cross 3.7 eV up, which is the classical barrier to capture without light. Any error in HSE06's gap passes into these energies. Stiff modes rule the phonons' mean energy, so the Huang–Rhys factor is a lower bound. This isn't the light of a transition within Zr's own d or f shells, which wasn't calculated. The hole is taken from its band's edge, though by this method it first traps itself in this crystal, by 0.97 eV, which would lower the zero-phonon line by as much. In our tests of an earlier version of this method in GaN, emission peaks were 0.15 to 0.9 eV too low, or 4 to 26% of its gap.", "Where Zr has a partly filled d or f shell, its levels are less sure, since r²SCAN misplaces such a shell. The spin isn't settled, since in the first supercell, with two unpaired electrons the charge of −1 lies only about 0.03 eV higher than with none; and with two unpaired electrons the charge of −3 lies only about 0.13 eV higher than with none. That near the conduction-band bottom, and at so high a charge, (−2/−3) may not lie in the gap at all, given the error of the correction for the cell's size.", "F₂ and O₂ are taken as no richer than at 1000 K and 1 bar, and all else is at 0 K. With the Fermi level less than 4.14 eV above the valence-band top its energy is below zero, so it would form until it had pushed the Fermi level back.", "At a charge of −4 and −5, where it isn't stable, the last carriers may be the band's own, which only so small a cell holds near the defect. The size correction reaches 2.2 eV in the first supercell, so the energy at a charge of −5 is less sure. The level (−1/−2) lies inside r²SCAN's own conduction band, and would leave the gap if it moved with that edge to HSE06's. The level (−2/−3) lies inside r²SCAN's own conduction band, and would leave the gap if it moved with that edge to HSE06's. By this method, the last electron at a charge of −1, −2 and −3 is bound hardly more deeply, if at all, than one that traps itself in the perfect crystal, which gains perhaps 0.66 eV with its self-interaction avoided. So it may belong or pass to the host, and those charges may not be stable. The charge −2 is stable by only 0.07 eV, which is within this method's error, so it may not be stable at all. HSE06 often makes so wide a gap too narrow, by a few tenths of an eV or, in the widest, by over 2 eV, so levels may lie further from one edge or both than is given, and one just inside the true gap may be missed. The edges' error also passes into the formation energies of charged states, and of those with a shallow or localised carrier.", "The chemical potentials rest on energies at 0 K in r²SCAN, by our DFT code, of the elements, the host and any competing phases, each relaxed within its symmetry and searched for lower magnetic states in small cells. Those phases were picked from lists of known and predicted crystals by earlier calculations and learned potentials' estimates, so one may have been missed. Unmeasured cells that seem to be only the host with a little of the guest weren't counted.", "The potentials depend on a compound of which our lists have no measured structure. If it isn't really so stable, the defect would usually cost less."], "on HSE06": ["Our DFT code then relaxed the perfect cell and twelve of the defect's structures in HSE06, on the same lattice. The perfect cell's atoms moved by up to 0.01 Å, which gained 0.02 eV, and the defect's structures were given the same moves beforehand. The valence-band top and the gap of 6.64 eV are HSE06's by our DFT code for the crystal's own cell, whose atoms were relaxed likewise, but on a k-mesh and with its symmetry kept. That hardly changed the gap.", "At each structure's end our DFT code searched for a lower electronic state, with the net spin free. The atoms were held in that search, so it can miss a state that is lower only once they have moved. For the states that count it found none more than 0.03 eV lower.", "At a charge of −5 the defect was also relaxed from the structure and spin that it has in DD-RSH-CAM, which gave no clearly lower state that it holds tightly. At a charge of −1 the defect was also relaxed from the structure and spin that it has in DD-RSH-CAM, which gave no clearly lower state that it holds tightly.", "With r²SCAN, VASP also relaxed the states that are stable or nearly so in a larger supercell, of 132 atoms whose images lie 12.8 Å apart, and corrected them likewise. That changed their energies by 0.00 eV at +1, 0.00 eV at 0, +0.05 eV at −1, +0.09 eV at −2, +0.31 eV at −3, +0.48 eV at −4 and +0.37 eV at −5. HSE06 wasn't run in that cell, and its energies at those charges are given the same changes. A still larger cell might move a level by up to as much again, either way. Any other charge takes the change of the nearest one that was repeated.", "As the Fermi level rises through the gap, the defect's charge goes from +1 to 0, then −1, then −2, then −3. (+1/0) lies 5.57 eV above the valence-band top and 1.07 eV below the conduction-band bottom. (0/−1) lies 5.99 eV above the valence-band top and 0.65 eV below the conduction-band bottom. (−1/−2) lies 6.38 eV above the valence-band top and 0.26 eV below the conduction-band bottom. (−2/−3) lies 6.49 eV above the valence-band top and 0.15 eV below the conduction-band bottom.", "Counting from the valence-band top, the study from r²SCAN's energies, in the same gap, has (+1/0) at 5.52 eV; (0/−1) at 5.91 eV; (−1/−2) at 6.31 eV; (−2/−3) at 6.44 eV.", "At a charge of +1, it has 4 O at 2.06 to 2.08 Å and 4 F at 2.43 to 2.48 Å, where Y had 4 O at 2.26 Å and 4 F at 2.43 Å. At a charge of 0, with one unpaired electron and 62% of the atoms' spin on one Zr, it has 4 O at 2.13 to 2.22 Å and 4 F at 2.37 to 2.59 Å, where Y had 4 O at 2.26 Å and 4 F at 2.43 Å. At a charge of −1, it has 4 O at 2.08 to 2.31 Å and 2 F at 2.31 to 2.56 Å, where Y had 4 O at 2.26 Å and 4 F at 2.43 Å (of which 2 F are now 2.74 Å away), and lies 0.3 Å off the site. At a charge of −2, with one unpaired electron and 60% of the atoms' spin on one Zr, it has 4 O at 2.19 to 2.30 Å and 2 F at 2.40 to 2.56 Å, where Y had 4 O at 2.26 Å and 4 F at 2.43 Å (of which 2 F are now 2.70 to 2.87 Å away), and lies 0.3 Å off the site. At a charge of −3, it has 4 O at 2.08 to 2.29 Å and 2 F at 2.33 to 2.43 Å, where Y had 4 O at 2.26 Å and 4 F at 2.43 Å (of which 2 F are now 2.70 to 2.87 Å away), and lies 0.3 Å off the site.", "The defect's own relaxation in HSE06 gained 0.01 eV at +1, 0.02 eV at 0, 0.01 eV at −1, 0.03 eV at −2, 0.01 eV at −3, 0.02 eV at −4 and 0.01 eV at −5.", "At a charge of 0 the defect can capture a hole from the valence-band top, which frees 5.57 eV. The atoms then move, by 1.9 amu^½ Å in mass-weighted distance, and give 1.28 eV to phonons, so the emission peaks at 4.29 eV. Of that relaxation, 0.48 eV is the correction for the cell's size, mostly for the ions' polarisation beyond it. The motion and its forces are only those within the cell. By the forces that set off that motion, the phonons' mean energy is 65 meV, and so the Huang–Rhys factor is 20. That makes the band 0.68 eV wide at half its height in the cold, and 0.74 eV at 300 K. The two states' parabolas cross 3.6 eV up, which is the classical barrier to capture without light. Any error in HSE06's gap passes into these energies. Stiff modes rule the phonons' mean energy, so the Huang–Rhys factor is a lower bound. This isn't the light of a transition within Zr's own d or f shells, which wasn't calculated. This hybrid's light, as it's calculated here, wasn't checked against measurement.", "Where Zr has a partly filled d or f shell, its levels are less sure, since its starting structures and spins come from semilocal functionals, and a hybrid too can misplace such a shell. That near the conduction-band bottom, and at so high a charge, (−1/−2) and (−2/−3) may not lie in the gap at all, given the error of the correction for the cell's size.", "The charge −2 is stable by only 0.06 eV, which is within this method's error, so it may not be stable at all. In the study in r²SCAN, the last electron at a charge of −1, −2 and −3 is bound hardly more deeply, if at all, than one that traps itself in the perfect crystal, which gains perhaps 0.66 eV with its self-interaction avoided. So it may belong or pass to the host, and those charges may not be stable. HSE06 often makes so wide a gap too narrow, by a few tenths of an eV or, in the widest, by over 2 eV, so levels may lie further from one edge or both than is given, and one just inside the true gap may be missed."], "on DD-RSH-CAM": ["Our DFT code then relaxed the perfect cell and eleven of the defect's structures in DD-RSH-CAM, on the same lattice. The perfect cell's atoms moved by up to 0.01 Å, which gained 0.02 eV, and the defect's structures were given the same moves beforehand. The valence-band top and the gap of 8.52 eV are DD-RSH-CAM's by our DFT code for the crystal's own cell, whose atoms were relaxed likewise, but on a k-mesh and with its symmetry kept. That hardly changed the gap. DD-RSH-CAM's share of exact exchange falls from 100% at short range to 31% at long range, which is the inverse of the crystal's electronic permittivity, and is half way between at 0.3 Å.", "At each structure's end our DFT code searched for a lower electronic state, with the net spin free. The atoms were held in that search, so it can miss a state that is lower only once they have moved. At a charge of −5 the state that counts is that search's, with opposed moments and no net spin, and lies 0.05 eV below the state with no net spin from which the search began, which is part of its gain on relaxing.", "At a charge of −5 the defect was also relaxed from the structure and spin that it has in HSE06, which gave no clearly lower state that it holds tightly.", "With r²SCAN, VASP also relaxed the states that are stable or nearly so in a larger supercell, of 132 atoms whose images lie 12.8 Å apart, and corrected them likewise. That changed their energies by 0.00 eV at +1, 0.00 eV at 0, +0.05 eV at −1, +0.09 eV at −2, +0.31 eV at −3, +0.48 eV at −4 and +0.37 eV at −5. DD-RSH-CAM wasn't run in that cell, and its energies at those charges are given the same changes. A still larger cell might move a level by up to as much again, either way. Any other charge takes the change of the nearest one that was repeated.", "As the Fermi level rises through the gap, the defect's charge goes from +1 to 0, then −1, then −2, then −3, then −5. (+1/0) lies 6.77 eV above the valence-band top and 1.76 eV below the conduction-band bottom. (0/−1) lies 7.32 eV above the valence-band top and 1.20 eV below the conduction-band bottom. (−1/−2) lies 7.67 eV above the valence-band top and 0.86 eV below the conduction-band bottom. (−2/−3) lies 7.88 eV above the valence-band top and 0.64 eV below the conduction-band bottom. (−3/−5) lies 8.09 eV above the valence-band top and 0.44 eV below the conduction-band bottom. It takes more than one electron at once, but there the charge −4 lies 0.01 eV higher, so near that a negative U isn't shown.", "Counting from the valence-band top, the study from r²SCAN's energies, in HSE06's gap of 6.6 eV, has (+1/0) at 5.52 eV; (0/−1) at 5.91 eV; (−1/−2) at 6.31 eV; (−2/−3) at 6.44 eV. That puts (+1/0) 1.12 eV, (0/−1) 0.72 eV, (−1/−2) 0.33 eV and (−2/−3) 0.19 eV below HSE06's conduction-band bottom.", "At a charge of +1, it has 4 O at 2.05 Å and 4 F at 2.43 to 2.48 Å, where Y had 4 O at 2.26 Å and 4 F at 2.43 Å. At a charge of 0, with one unpaired electron and 74% of the atoms' spin on one Zr, it has 4 O at 2.16 to 2.24 Å and 4 F at 2.38 to 2.57 Å, where Y had 4 O at 2.26 Å and 4 F at 2.43 Å. At a charge of −1, with two unpaired electrons and 69% of the atoms' spin on one Zr, it has 4 O at 2.33 Å and 4 F at 2.47 to 2.50 Å, where Y had 4 O at 2.26 Å and 4 F at 2.43 Å. At a charge of −2, with one unpaired electron and 67% of the atoms' spin on one Zr, it has 4 O at 2.21 to 2.32 Å and 2 F at 2.39 to 2.59 Å, where Y had 4 O at 2.26 Å and 4 F at 2.43 Å (of which 2 F are now 2.72 to 2.88 Å away), and lies 0.3 Å off the site. At a charge of −3, it has 4 O at 2.07 to 2.31 Å and 2 F at 2.31 to 2.44 Å, where Y had 4 O at 2.26 Å and 4 F at 2.43 Å (of which 2 F are now 2.75 to 2.91 Å away), and lies 0.4 Å off the site.", "The defect's own relaxation in DD-RSH-CAM gained 0.02 eV at +1, 0.06 eV at 0, 0.10 eV at −1, 0.09 eV at −2, 0.03 eV at −3, 0.07 eV at −4 and 0.10 eV at −5.", "At a charge of 0 the defect can capture a hole from the valence-band top, which frees 6.77 eV. The atoms then move, by 1.9 amu^½ Å in mass-weighted distance, and give 1.54 eV to phonons, so the emission peaks at 5.23 eV. Of that relaxation, 0.52 eV is the correction for the cell's size, mostly for the ions' polarisation beyond it. The motion and its forces are only those within the cell. By the forces that set off that motion, the phonons' mean energy is 67 meV, and so the Huang–Rhys factor is 23. That makes the band 0.76 eV wide at half its height in the cold, and 0.81 eV at 300 K. The two states' parabolas cross 4.4 eV up, which is the classical barrier to capture without light. Any error in DD-RSH-CAM's gap passes into these energies. Stiff modes rule the phonons' mean energy, so the Huang–Rhys factor is a lower bound. This isn't the light of a transition within Zr's own d or f shells, which wasn't calculated. This hybrid's light, as it's calculated here, wasn't checked against measurement.", "Where Zr has a partly filled d or f shell, its levels are less sure, since its starting structures and spins come from semilocal functionals, and a hybrid too can misplace such a shell. At a charge of −5 the correction for the cell's size is 3.0 eV. It takes the charge as a point, and hasn't been tested here at so high a charge, so what rests on that state is less sure than usual.", "The charge −2 is stable by only 0.10 eV, which is within this method's error, so it may not be stable at all. In the study in r²SCAN, the last electron at a charge of −1, −2, −3 and −5 is bound hardly more deeply, if at all, than one that traps itself in the perfect crystal, which gains perhaps 0.66 eV with its self-interaction avoided. So it may belong or pass to the host, and those charges may not be stable. In our tests on oxides of Zn, Cd or main-group metals, DD-RSH-CAM's gap was usually wider than the measured one, in nine of them by 0.7 eV on average. So this gap may be too wide, and levels may lie nearer one edge or both than is given."]}, "run_times": ["HSE06 single point, with a search for lower states, in our DFT code, 2 runs (66 atoms): 251 to 322 s each on 8 vCPUs (AMD EPYC, Intel Xeon).", "HSE06 relaxation, with a search for lower states, in our DFT code, 13 runs (66 atoms): 174 to 2,924 s each on 8 vCPUs (AMD EPYC, Intel Xeon).", "HSE06 band edges of the host in our DFT code (6 atoms): 12 s on 16 vCPUs (AMD EPYC).", "HSE06 relaxation of the host's own cell in our DFT code (6 atoms): 43 s on 8 vCPUs (AMD EPYC).", "HSE06 band edges of the host in our DFT code (6 atoms): 22 s on 8 vCPUs (AMD EPYC).", "DD-RSH-CAM single point, with a search for lower states, in our DFT code, 2 runs (66 atoms): 415 to 427 s each on 8 vCPUs (AMD EPYC, Intel Xeon).", "DD-RSH-CAM relaxation, with a search for lower states, in our DFT code, 12 runs (66 atoms): 368 to 4,562 s each on 8 vCPUs (AMD EPYC, Intel Xeon).", "DD-RSH-CAM band edges of the host in our DFT code (6 atoms): 27 s on 16 vCPUs (AMD EPYC).", "DD-RSH-CAM relaxation of the host's own cell in our DFT code (6 atoms): 59 s on 8 vCPUs (AMD EPYC).", "DD-RSH-CAM band edges of the host in our DFT code (6 atoms): 104 s on 8 vCPUs (Intel Xeon).", "HSE06 single point of a reference in our DFT code, 2 runs (2 atoms): 32 to 41 s each on 8 vCPUs (AMD EPYC).", "r²SCAN single point, with a search for lower states, in our DFT code, 6 runs (66 atoms): 31 to 130 s each on 8 vCPUs (AMD EPYC, Intel Xeon).", "r²SCAN single point of a reference in our DFT code, 2 runs (2 atoms): 7 to 8 s each on 8 vCPUs (AMD EPYC).", "G₀W₀ of the host in our DFT code (6 atoms): 42 s on 16 vCPUs (AMD EPYC).", "G₀W₀ of a doped supercell in our DFT code, 2 runs (66 atoms): 57 to 60 s each on 16 vCPUs (Intel Xeon)."]}